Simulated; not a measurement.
{"material": "amorphous Zr₅₈Hf₂₇La₁₅ oxide", "nominal_atomic_percent": {"Hf": 9.23, "La": 5.13, "O": 65.81, "Zr": 19.83}, "how_its_cells_were_made": "The learned potential PET-MAD-S 1.6 cooled 6 melts of about 100 atoms (starting temperature 4100 to 4500 K) at 90 to 98 K/ps, with its pressure corrected to DFT's, to 45% of their starting temperature, and then to 300 K in a few ps. VASP, in r²SCAN+rVV10 without spin, then relaxed each glass's atoms and volume at 0 K. Springs kept the hot anions from pairing. So fast a quench leaves more disorder than a real glass has, and the composition may really crystallise or unmix.", "cell": "Number 2 of 6. One cell's values scatter about the glass's.", "atoms_in_the_cell": {"Hf": 10, "La": 4, "O": 66, "Zr": 20}, "structure": {"method": "A learned potential's quench, last relaxed in r²SCAN+rVV10 by our DFT code.", "cubic_cell_side_angstrom": 10.848, "positions_angstrom": {"Hf": [[6.08, 9.48, 7.02], [2.17, 6.11, 4.95], [4.53, 4.03, 6.26], [2.75, 9.09, 6.18], [5.54, 9.42, 10.33], [4.02, 1.02, 8.58], [7.82, 5.08, 6.86], [3.33, 7.78, 2.07], [4.18, 3.89, 10.33], [9.38, 4.86, 9.69]], "La": [[7.39, 1.98, 8.61], [1.92, 8.68, 9.83], [6.5, 5.87, 1.31], [0.12, 3.24, 5.52]], "O": [[8.92, 3.78, 7.96], [7.16, 8.54, 0.55], [4.26, 8.47, 7.6], [8.54, 0.04, 9.42], [5.64, 0.06, 0.79], [7.76, 10.73, 6.72], [8.34, 0.84, 1.08], [9.61, 8.33, 8.27], [0.76, 5.63, 6.46], [6.78, 2.58, 2.23], [0.12, 5.85, 9.01], [0.27, 10.47, 9.19], [6.77, 8.29, 5.65], [2.67, 5.98, 2.93], [6.48, 8.25, 8.81], [3.32, 5.85, 6.62], [10.25, 9.83, 2.91], [2.88, 6.66, 9.11], [8.03, 3.46, 10.52], [5.23, 7.43, 2.58], [3.66, 10.47, 10.19], [5.75, 10.78, 8.65], [0.3, 5.22, 3.92], [3.97, 4.32, 8.28], [8.71, 4.1, 5.16], [2.69, 9.64, 2.36], [2.55, 1.99, 9.56], [3.73, 7.69, 4.78], [8.3, 4.42, 2.7], [7.72, 7.1, 3.21], [1.42, 8.41, 7.57], [7.76, 9.8, 3.25], [2.16, 10.59, 4.89], [2.6, 1.63, 3.25], [4.64, 10.28, 5.87], [10.3, 1.19, 7.01], [4.21, 8.15, 0.26], [6.55, 3.4, 6.44], [10.17, 6.97, 2.45], [4.91, 2.79, 4.32], [8.65, 6.34, 0.18], [10.55, 1.81, 1.71], [1.21, 7.89, 5.15], [8.98, 6.5, 5.86], [4.86, 0.34, 3.15], [5.45, 5.54, 10.01], [4.57, 4.6, 1.45], [2.82, 4.07, 4.88], [2.15, 4.36, 10.36], [1.7, 7.24, 0.92], [9.77, 9.01, 0.25], [5.93, 5.13, 4.24], [3.5, 2.4, 1.02], [8.12, 6.1, 8.59], [7.66, 1.35, 4.29], [1.45, 0.44, 0.9], [10.43, 4.31, 0.66], [1.31, 3.23, 7.46], [10.55, 1.15, 4.36], [5.29, 2.39, 9.54], [5.87, 5.84, 6.76], [4.11, 2.05, 6.72], [10.67, 2.06, 9.94], [9.91, 9.34, 5.88], [2.47, 0.06, 7.62], [1.59, 3.79, 2.17]], "Zr": [[3.87, 0.99, 4.85], [3.46, 3.67, 2.87], [1.01, 1.39, 8.32], [6.76, 0.55, 2.42], [9.53, 10.3, 7.74], [10.68, 7.5, 6.67], [1.3, 2.66, 0.47], [8.33, 7.85, 9.75], [9.18, 5.83, 3.92], [1.02, 0.22, 3.11], [5.73, 7.12, 4.49], [8.86, 8.49, 2.03], [8.8, 2.89, 1.39], [4.72, 6.54, 8.35], [9.03, 10.68, 4.65], [1.86, 5.12, 8.25], [3.62, 0.39, 1.36], [0.8, 5.67, 1.78], [10.09, 0.22, 0.11], [6.98, 3.29, 4.19]]}}, "density": {"method": "The volume that VASP's r²SCAN+rVV10 gave after the learned potential's quench.", "known_error": "It was 4% from the measured density (root mean square) in 45 oxide glasses and dense films.", "g_per_cm3": 6.79}, "thermal_conductivity": {"method": "Calculated by the harmonic theory of Allen and Feldman, in r²SCAN+rVV10 without spin, by our plane-wave PAW DFT code. That relaxed the cell's atoms again at its volume, to 0.003 eV/Å, and found its force constants by perturbation theory, at 500 eV and Γ. They were interpolated to 4×4×4 wavevectors, with the long-ranged forces of the Born charges. A mode's diffusivity sums its couplings to the others by the heat flux, and we gave that sum's delta function a Gaussian's standard deviation of 1.1 meV, which is four spacings of the lower half of the modes. The modes have Bose–Einstein statistics, and the structure is frozen at every temperature. Anharmonicity, the long free paths of sound waves, any electrons' heat and a film's interfaces are left out.", "known_error": "It usually reads low, and it failed its check on films. For about 55 bulk oxide glasses at room temperature, it gave a median 0.8 of the measured value, and 0.65 to 1.1 for eight in ten. About a quarter of those were measured as diffusivities, which we multiplied by our own heat capacities. For 19 oxide and nitride films the median was 0.8 too, but that range was 0.5 to 1.6, and it predicted the changes between one laboratory's films no better than assuming none. In–Zn and In–Ga–Zn oxides read 0.45 to 0.75, and no oxide of Hf or Zr could be checked. Other temperatures are nearly unchecked, and the cold values can be much lower still, as Si₃N₄'s was at 100 K.", "at_300_k_w_per_m_k": 0.885, "along_x_y_and_z_at_300_k_w_per_m_k": [0.862, 0.884, 0.908], "by_temperature_w_per_m_k": {"100 K": 0.428, "150 K": 0.603, "200 K": 0.731, "250 K": 0.822, "300 K": 0.885, "400 K": 0.962, "500 K": 1.0, "600 K": 1.03}}, "dielectric_response": {"method": "Perturbation theory in r²SCAN+rVV10 by our DFT code, on a shifted 2×2×2 mesh, with the ions' part from the harmonic modes at Γ. One soft mode can dominate that part in a cell.", "known_error": "These weren't themselves checked against measurements. In 356 oxide cells both constants were a median 2% above those of a method in VASP, whose static constant erred by about 25% against measured oxides. That one was 1.6 to 1.8 times too high for five of nine films with much La or Zr, and only 0.4 to 0.6 of the four highest measured constants, those of Nb₂O₅, SrTa₂O₆, LaLuO₃ and a bismuth borate.", "electronic_dielectric_constant": 4.56, "static_dielectric_constant": 23.4, "mean_born_charges_e": {"Hf": 4.91, "La": 4.45, "O": -2.55, "Zr": 5.07}}, "run_times": ["r²SCAN+rVV10 relaxation, perturbation theory with a field and Allen–Feldman sums in our DFT code (100 atoms): 804 s on 16 vCPUs (AMD EPYC)."]}